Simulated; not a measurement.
{"formula": "C3H2F3N", "space_group": "P2_12_12_1", "property": "spin–orbit splittings at the band edges", "method": {"name": "r²SCAN with spin–orbit coupling", "program": "dft", "known_error": "In our tests on 11 semiconductors with no atom heavier than tellurium, r²SCAN's split-off energies were typically 5% under the measured ones (in Carrier and Wei, arXiv:cond-mat/0403409), while its gaps are usually too narrow, and its spin splittings have had only one test against measurement (Sakano et al., arXiv:1205.3005)."}, "notes": ["The bands, and so the gap, were made self-consistent with spin–orbit coupling, with no atom moved.", "Coordinates of k are in the reciprocal axes of the conventional cell.", "The remaining notes are on the crystal's structure and ground state.", "In a crystal of molecules, the gap in r²SCAN+rVV10 was typically 35 to 45% narrower than by G₀W₀ in our tests."], "values": {"r²SCAN_gap_without_the_coupling_eV": 6.79, "r²SCAN_gap_with_the_coupling_eV": 6.79, "valence_top_at": "near k = (0.25, 0, 0)", "conduction_bottom_at": "Γ", "valence_spin_splitting_meV": 0, "conduction_spin_splitting_meV": 0, "conduction_spin_splitting_coefficient_α_eV_Å": "under 0.05"}, "structure": {"cell": {"a": 5.443, "b": 8.324, "c": 9.097}, "sites": [["C", "4a", 0.1385, 0.2112, 0.2404], ["C", "4a", 0.1948, 0.6551, 0.6866], ["C", "4a", 0.2265, 0.8883, 0.9959], ["H", "4a", 0.0482, 0.7583, 0.252], ["H", "4a", 0.1453, 0.1125, 0.1609], ["N", "4a", 0.214, 0.1561, 0.3798], ["F", "4a", 0.0396, 0.2035, 0.8255], ["F", "4a", 0.1976, 0.5272, 0.7762], ["F", "4a", 0.2301, 0.3933, 0.0535]], "relaxed_in": "r²SCAN+rVV10", "starting_structure": "a measured one from the Crystallography Open Database"}, "ground_state": {"method": "r²SCAN+rVV10", "program": "dft", "energy_above_hull_meV_per_atom": 383, "magnetic_order": "none"}, "notes_on_the_results": {"notes": ["Without the coupling, neither edge is a threefold level that lies clear of the other bands, so no split-off energy is given.", "Spins at the valence edge: the band's two branches lie within 1 meV of each other. The edge is a valley away from the k-points at which time reversal makes them meet, so it has no linear coefficient.", "Spins at the conduction edge: the band's two branches lie within 1 meV of each other. Near Γ they have no splitting that is linear in k, or one with a coefficient under 0.05 eV Å.", "The remaining notes are on the crystal's structure and ground state.", "Its volume ends 9% smaller than in the measured structure from which it began. The calculation leaves out thermal and zero-point expansion."]}, "run_times": {"this_property": ["r²SCAN single point (36 atoms, 24 k-points): 13 s on 4 vCPUs (AMD EPYC).", "r²SCAN single point (36 atoms, 90 k-points): 12 s on 16 vCPUs (AMD EPYC).", "r²SCAN single point with band energies, 2 runs (36 atoms, 24 k-points): 9 s (bands at 11 k-points) and 19 s (bands at 55 k-points) on 16 vCPUs (AMD EPYC).", "r²SCAN+SOC single point with band energies (36 atoms, 24 k-points, with a search for the band edges over many further k-points): 90 s on 16 vCPUs (AMD EPYC).", "Together these used 36 vCPU-minutes."]}}